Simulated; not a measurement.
{"formula": "Ag2ZnGaS4", "space_group": "I-4", "property": "relaxed structure and formation energy", "method": {"name": "r²SCAN", "program": "dft", "known_error": "On compounds other than oxides and halides in our tests, it missed measured formation enthalpies by 0.06 eV per atom and volumes by 1.6% on average. Its competing phases and elements may have used any of our builds. Put on one zero, their energies agreed within 0.13 meV per atom in nine of ten, but about one magnetic run in fifty ended in another state."}, "notes": ["A learned potential took the relaxation's first steps, and DFT finished it. No distortion of lower symmetry was looked for, except any that an order of spins or orbitals brings, so the crystal may be unstable against one.", "The hull is built from a list of measured and predicted phases of these elements, in the same method. Most of those were relaxed by a learned potential and then loosely by DFT, which in a few left the potential's cell as it was.", "In our tests the cohesive energies of 22 transition metals missed by 0.4 eV per atom on average, and a compound carries its elements' errors in proportion.", "The states at the Fermi level are averaged over about 0.1 eV.", "A label such as Ag1 counts that element's sites, in the structure's order.", "The formation energy is relative to fcc Ag, hcp Zn, α-Ga and orthorhombic S₈.", "Our list of phases has no other structure of this formula, so none was compared."], "values": {"formation_energy_eV_per_atom": -0.52, "energy_above_hull_meV_per_atom": 68, "cohesive_energy_eV_per_atom": 3.25, "band_gap_eV": 0.0, "states_at_fermi_level_per_eV_per_atom": 0.7, "unenhanced_sommerfeld_coefficient_mJ_per_K2_per_mol_of_atoms": 1.65, "density_g_per_cm3": 4.67, "volume_Å3_per_atom": 21.28, "magnetic_order": "none", "dimensions_of_bonding": 3, "is_polar": false, "nearest_neighbours_Å": {"Ga–S": 2.28, "Zn–S": 2.32, "Ag–S": 2.51}, "neighbours": {"Ag1": "4 S at 2.51 Å [AgS₄ tetrahedron, angles 106 to 116°]", "Ag2": "4 S at 2.52 Å [AgS₄ tetrahedron, angles 105 to 118°]", "Zn": "4 S at 2.32 Å [ZnS₄ tetrahedron]", "Ga": "4 S at 2.28 Å [GaS₄ tetrahedron]", "S": "1 Ga at 2.28 Å, 1 Zn at 2.32 Å and 2 Ag at 2.51 and 2.52 Å"}, "shortest_distances_of_other_pairs_Å": {"Ag–Ag": 3.87, "Ag–Zn": 3.87, "Ag–Ga": 3.87, "Zn–Ga": 3.87}, "lowest_mixture_of_other_formulas": [{"formula": "AgGaS2", "space_group": "I-42d", "share_of_atoms": 0.5, "formation_energy_eV_per_atom": -0.634, "structure_is_from": "the Materials Project"}, {"formula": "ZnS", "space_group": "F-43m", "share_of_atoms": 0.25, "formation_energy_eV_per_atom": -0.982, "structure_is_from": "the Materials Project"}, {"formula": "AgS2", "space_group": "Pa-3", "share_of_atoms": 0.125, "formation_energy_eV_per_atom": -0.08, "structure_is_by_analogy": true}, {"formula": "Ag2S", "space_group": "Cmcm", "share_of_atoms": 0.125, "formation_energy_eV_per_atom": -0.125, "structure_is_from": "the Materials Project"}], "energy_above_that_mixture_meV_per_atom": 68}, "structure": {"cell": {"a": 5.707, "c": 10.451}, "sites": [["Ag", "2a", 0, 0, 0], ["Ag", "2c", 0, 0.5, 0.25], ["Zn", "2b", 0, 0, 0.5], ["Ga", "2d", 0, 0.5, 0.75], ["S", "8g", 0.2189, 0.2541, 0.6263]], "relaxed_in": "r²SCAN", "before_relaxation": {"source": "a calculated one from the Alexandria database", "space_group": "I-4", "cell": {"a": 5.726, "c": 10.684}, "sites": [["Ag", "2a", 0, 0, 0], ["Ag", "2c", 0, 0.5, 0.25], ["Zn", "2b", 0, 0, 0.5], ["Ga", "2d", 0, 0.5, 0.75], ["S", "8g", 0.2204, 0.2541, 0.6263]]}}, "notes_on_the_results": {"notes": ["Through its 4 S, each Ag shares corners with 4 Ag (Ag–S–Ag 101°), 4 Zn and 4 Ga. Through its 4 S, Zn shares corners with 8 Ag and 4 Ga. Through its 4 S, Ga shares corners with 8 Ag and 4 Zn.", "No lower state came from starting with parallel or opposed spins."]}, "run_times": {"relaxation_and_ground_state": ["The learned potential PET-MAD, first guess at the structure, which DFT may not use (8 atoms): 12 s on 4 vCPUs (AMD EPYC).", "r²SCAN single point, 8 runs (8 atoms): from 11 s (4×4×4 k-mesh, spin-polarised) to 23 s (576 k-points) on 4 vCPUs, summing to 2.0 min.", "r²SCAN single point, 4 runs (16 atoms, spin-polarised, light settings): from 15 s (100 k-points) to 38 s (108 k-points) on 16 vCPUs (AMD EPYC), summing to 96 s.", "r²SCAN relaxation (8 atoms, 245 k-points, 5 steps): 15 s on 16 vCPUs (AMD EPYC).", "r²SCAN single point with band energies (8 atoms, 245 k-points, bands at 242 k-points): 13 s on 16 vCPUs (AMD EPYC).", "Together these used 42 vCPU-minutes."]}}